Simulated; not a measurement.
{"formula": "LaY2AcSe4", "space_group": "P2/m", "property": "electric field gradients and quadrupole couplings", "method": {"name": "r²SCAN+rVV10", "program": "dft", "known_error": "In our tests on 74 crystals, 83 quadrupole couplings of various elements lay typically 10% from the measured ones, and within 25% four times in five, though small ones can be far off."}, "notes": ["The gradients are for atoms at rest. Vzz is the tensor's principal value of largest size. A coupling is the size of eQVzz/h, for the isotope's tabulated quadrupole moment Q (Stone, IAEA, INDC(NDS)-0833, 2021). A site's number counts its element's sites in the structure's order.", "We haven't compared a gradient at Ac with measurement, so the known error doesn't cover it.", "The values leave out spin–orbit coupling."], "caution": "Some of these results are doubtful; see the notes after them.", "structure": {"cell": {"a": 7.182, "b": 4.153, "c": 7.497, "beta": 108.65}, "sites": [["La", "1a", 0, 0, 0], ["Y", "1f", 0, 0.5, 0.5], ["Y", "1g", 0.5, 0, 0.5], ["Ac", "1e", 0.5, 0.5, 0], ["Se", "2m", 0.2377, 0, 0.7231], ["Se", "2n", 0.2545, 0.5, 0.2739]], "relaxed_in": "r²SCAN+rVV10", "starting_structure": "a calculated one from the Alexandria database"}, "values": {"sites": {"La": {"Vzz_1e21_V_per_m2": -3.18, "asymmetry": 0.26, "Vzz_axis": "at 50° to its shortest bond (to Se)", "isotope": "139La", "quadrupole_coupling_size_MHz": 15.8, "highest_NQR_line_MHz": 3.37}, "Y1": {"Vzz_1e21_V_per_m2": 0.22, "asymmetry": 0.0}, "Y2": {"Vzz_1e21_V_per_m2": -0.12, "asymmetry": 0.13}, "Ac": {"Vzz_1e21_V_per_m2": -9.36, "asymmetry": 0.29}, "Se1": {"Vzz_1e21_V_per_m2": 1.04, "asymmetry": 0.05}, "Se2": {"Vzz_1e21_V_per_m2": -1.2, "asymmetry": 0.45}}}, "ground_state": {"method": "r²SCAN+rVV10", "program": "dft", "energy_above_hull_meV_per_atom": 9, "magnetic_order": "none"}, "notes_on_the_results": {"notes": ["At Y1, Y2, Ac, Se1 and Se2, a coarser mesh of k-points may change the gradient by up to a quarter, or by 0.04 × 10²¹ V/m² where it is small."]}, "run_times": {"this_property": ["r²SCAN+rVV10 single point with electric field gradients, 2 runs (8 atoms): 70 s (896 k-points) and 96 s (1,936 k-points) on 16 vCPUs (Intel Xeon)."]}}